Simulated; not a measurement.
{"material": "amorphous Zr₁O₁.₄₅N₀.₃₆ on Si", "family": "amorphous insulators on silicon, germanium and other cubic channels", "design": {"channel": "Si", "host": "Zr", "guest": null, "share": 0.4, "nitrogen": 0.2}, "what": "one periodic stack of amorphous Zr₁O₁.₄₅N₀.₃₆ and Si(001), with two interfaces", "formula": "Zr41N18O71Si88", "method": "A stack is periodic, with two abrupt interfaces on Si(001), and has no native oxide, interlayer, hydrogen or fixed charge. The insulator has just enough extra anions to take the electrons of the faces' cut bonds. The insulator was melted and quenched between the faces by the learned potential PET-MAD, with every mass set to 25 u, under restraints that keep the channel whole, its back bonds free of anions, the anions apart and the film unpolarised. Then r²SCAN relaxed it for up to about eight steps at one k-point, with the channel's inner planes held, and lined up the two sides by the potentials at their atoms. The insulator's edges are medians over 6 cells of the glass alone, which PET-MAD quenched and r²SCAN relaxed. They are from PBE0 with 1/ε∞ of exact exchange, in one snapshot of PET-MAD's zero-point and 300 K vibrations. The channel's edges are HSE06's at r²SCAN's lattice, with the valence edge raised as spin–orbit coupling raises r²SCAN's. The code is our DFT code, but for the channel's lattice and spin–orbit shift and the glass's ε∞, which are VASP's.", "check_against_measurements": {"summary": "This method failed its check, against internal photoemission from one group on 12 channels and photoemission from seven groups on silicon. Between channels, a change in the insulator's conduction edge over the channel's valence edge was 0.68 eV off (root mean square), where 0.5 was allowed and predicting no change gives 0.70. A change of insulator was 0.69 eV off for electrons, against 0.64, and 0.87 for holes, against 0.92. Without silica, both were about twice as far off as predicting no change. Against internal photoemission, the conduction edges of insulators other than silica lay 0.5 eV too low on silicon, on average, and 0.5 eV too high on germanium. Barriers for holes were 0.7 eV too high on average, and Al₂O₃'s and HfO₂'s on silicon 0.9 to 2.3 eV too high. Nine of the alloy channels weren't compared, SiGe among them. The channel's gap, which the barrier for electrons subtracts, is unchecked, as are the density, the permittivity and the bonds.", "properties": {}}, "caveats": ["The potential feels no long-range field, and it sets where the ions near the interface end up, and so the interface's dipole. Melting eight pairs again in r²SCAN moved their mean barriers by up to 0.7 eV, and the standard errors leave that out.", "A stack has a gap if r²SCAN gives it over 0.3 eV at its one k-point. The others are averaged in, and the mean is unsound if they are the majority.", "By our own rule, a cell is partly crystallised if its cations' strongest Bragg peak is over half a perfect crystal's. Glassy ones have 0.15 to 0.4 of it, and some lie between.", "The hybrid's gaps of these glasses can miss those of real films by about 2 eV either way. Silica's is 9.9 eV against a measured 8.9 (Afanas'ev and Stesmans, 2000)."], "why_null": "On silicon, melts by this potential put the conduction edges of Al₂O₃, AlN and ZrO₂ 0.9 to 1.7 eV below those from internal photoemission, so such melts' barriers are left null where the cations are mostly Al or mostly Zr.", "against_photoemission": "This very pair wasn't compared. In the check's ZrO₂ on Si, the insulator's conduction edge over the channel's valence edge is 0.57 eV below the median of 3 series of measurements (whose values span 1.0 eV), and the barrier for holes is 0.30 eV above the median of 3 series of measurements (whose values span 0.6 eV). Nitrogen moves the valence edge, and this design may miss by another amount.", "this_stack": {"electron_barrier_ev": null, "hole_barrier_ev": null, "r2scan_gap_at_one_k_point_ev": 1.265}, "mean_of_all_stacks": {"electron_barrier_ev": null, "hole_barrier_ev": null, "percent_with_a_gap": 100.0}, "partly_crystallised": false, "strongest_bragg_peak_of_the_cations": 0.192, "mean_atom_of_the_channel_faces": {"bonds_to_insulator_anions": 2.0, "bonds_to_insulator_cations": 0.0, "bonds_along_the_face": 0.0, "share_with_under_four_bonds": 0.0}, "largest_force_left_ev_angstrom": 0.107, "quench_ps": 13.8, "structure_from_learned_potential": {"lattice_angstrom": [[10.88, 0.0, 0.0], [0.0, 10.88, 0.0], [0.0, 0.0, 30.158]], "sites_fractional": [["Si", 0.0035, 0.0229, 0.4518], ["Si", 0.2085, 0.2323, 0.4528], ["Si", 0.9721, 0.4851, 0.4595], ["Si", 0.2746, 0.7693, 0.4444], ["Si", 0.4886, 0.9709, 0.4541], ["Si", 0.7757, 0.2596, 0.4511], ["Si", 0.515, 0.5306, 0.4481], ["Si", 0.7244, 0.7411, 0.4481], ["Si", 0.1154, 0.3825, 0.4087], ["Si", 0.3725, 0.1258, 0.4134], ["Si", 0.1196, 0.8797, 0.4083], ["Si", 0.3803, 0.631, 0.3994], ["Si", 0.6263, 0.375, 0.4103], ["Si", 0.8785, 0.1298, 0.4019], ["Si", 0.622, 0.8795, 0.4026], ["Si", 0.8718, 0.6237, 0.4099], ["Si", 0.003, 0.2567, 0.3595], ["Si", 0.2505, 0.0029, 0.3631], ["Si", 0.9986, 0.7491, 0.3633], ["Si", 0.2475, 0.4988, 0.3614], ["Si", 0.4977, 0.249, 0.3648], ["Si", 0.7512, 0.0028, 0.3599], ["Si", 0.5043, 0.754, 0.3569], ["Si", 0.7495, 0.4988, 0.3625], ["Si", 0.125, 0.125, 0.3157], ["Si", 0.375, 0.375, 0.3157], ["Si", 0.125, 0.625, 0.3157], ["Si", 0.375, 0.875, 0.3157], ["Si", 0.625, 0.125, 0.3157], ["Si", 0.875, 0.375, 0.3157], ["Si", 0.625, 0.625, 0.3157], ["Si", 0.875, 0.875, 0.3157], ["Si", 0.0, 0.0, 0.2706], ["Si", 0.25, 0.25, 0.2706], ["Si", 0.0, 0.5, 0.2706], ["Si", 0.25, 0.75, 0.2706], ["Si", 0.5, 0.0, 0.2706], ["Si", 0.75, 0.25, 0.2706], ["Si", 0.5, 0.5, 0.2706], ["Si", 0.75, 0.75, 0.2706], ["Si", 0.125, 0.375, 0.2255], ["Si", 0.375, 0.125, 0.2255], ["Si", 0.125, 0.875, 0.2255], ["Si", 0.375, 0.625, 0.2255], ["Si", 0.625, 0.375, 0.2255], ["Si", 0.875, 0.125, 0.2255], ["Si", 0.625, 0.875, 0.2255], ["Si", 0.875, 0.625, 0.2255], ["Si", 0.0, 0.25, 0.1804], ["Si", 0.25, 0.0, 0.1804], ["Si", 0.0, 0.75, 0.1804], ["Si", 0.25, 0.5, 0.1804], ["Si", 0.5, 0.25, 0.1804], ["Si", 0.75, 0.0, 0.1804], ["Si", 0.5, 0.75, 0.1804], ["Si", 0.75, 0.5, 0.1804], ["Si", 0.125, 0.125, 0.1353], ["Si", 0.375, 0.375, 0.1353], ["Si", 0.125, 0.625, 0.1353], ["Si", 0.375, 0.875, 0.1353], ["Si", 0.625, 0.125, 0.1353], ["Si", 0.875, 0.375, 0.1353], ["Si", 0.625, 0.625, 0.1353], ["Si", 0.875, 0.875, 0.1353], ["Si", 0.0044, 0.9932, 0.0863], ["Si", 0.2483, 0.2546, 0.0906], ["Si", 0.9975, 0.5007, 0.0908], ["Si", 0.2492, 0.7547, 0.0875], ["Si", 0.4975, 0.0009, 0.0905], ["Si", 0.7595, 0.2417, 0.0894], ["Si", 0.5017, 0.4953, 0.0895], ["Si", 0.7532, 0.7496, 0.0885], ["Si", 0.1155, 0.3726, 0.0458], ["Si", 0.3779, 0.1349, 0.0465], ["Si", 0.1345, 0.8794, 0.0353], ["Si", 0.3762, 0.6245, 0.0452], ["Si", 0.6331, 0.3657, 0.0462], ["Si", 0.8837, 0.1199, 0.0397], ["Si", 0.6211, 0.8749, 0.0457], ["Si", 0.8872, 0.6287, 0.0425], ["Si", 0.0368, 0.2218, 0.995], ["Si", 0.2563, 0.0346, 0.9945], ["Si", 0.0277, 0.7249, 0.9897], ["Si", 0.2243, 0.5178, 0.0055], ["Si", 0.5241, 0.2309, 0.9989], ["Si", 0.732, 0.01, 0.9991], ["Si", 0.5242, 0.7197, 0.9991], ["Si", 0.7437, 0.5078, 0.0051], ["O", 0.4834, 0.2546, 0.554], ["O", 0.2841, 0.5815, 0.7425], ["O", 0.2091, 0.2695, 0.6169], ["O", 0.2757, 0.4379, 0.9643], ["Zr", 0.5385, 0.9454, 0.9407], ["O", 0.379, 0.4571, 0.5808], ["O", 0.0342, 0.5271, 0.6407], ["O", 0.6486, 0.544, 0.566], ["N", 0.7868, 0.9656, 0.6601], ["N", 0.6951, 0.1829, 0.7052], ["N", 0.4917, 0.7592, 0.9435], ["Zr", 0.7148, 0.5911, 0.7192], ["Zr", 0.3579, 0.6984, 0.8943], ["O", 0.8314, 0.4296, 0.7971], ["Zr", 0.311, 0.7842, 0.6178], ["N", 0.7862, 0.701, 0.7681], ["Zr", 0.5272, 0.2944, 0.6974], ["Zr", 0.2724, 0.0783, 0.6344], ["N", 0.2528, 0.6472, 0.6613], ["Zr", 0.6429, 0.5877, 0.9221], ["O", 0.4292, 0.2233, 0.7589], ["Zr", 0.7349, 0.0128, 0.7317], ["O", 0.4727, 0.5372, 0.9046], ["O", 0.1256, 0.1539, 0.6835], ["Zr", 0.0957, 0.1401, 0.9017], ["O", 0.2138, 0.3319, 0.791], ["O", 0.6104, 0.594, 0.8144], ["O", 0.5338, 0.6584, 0.7326], ["O", 0.6919, 0.8316, 0.5797], ["O", 0.7357, 0.7106, 0.8869], ["O", 0.632, 0.401, 0.7475], ["O", 0.9422, 0.5022, 0.8727], ["O", 0.1052, 0.1277, 0.468], ["O", 0.5615, 0.9597, 0.6983], ["O", 0.2312, 0.6786, 0.4833], ["N", 0.9306, 0.975, 0.7512], ["O", 0.5682, 0.2421, 0.6355], ["Zr", 0.0164, 0.3912, 0.8126], ["Zr", 0.2416, 0.2595, 0.7248], ["O", 0.9951, 0.7465, 0.7018], ["O", 0.5557, 0.9651, 0.8784], ["Zr", 0.8013, 0.6088, 0.8322], ["O", 0.4746, 0.7308, 0.6475], ["O", 0.2422, 0.5505, 0.8821], ["Zr", 0.8695, 0.2723, 0.5464], ["N", 0.6356, 0.6134, 0.9898], ["O", 0.1377, 0.6221, 0.9801], ["N", 0.1548, 0.1374, 0.9722], ["O", 0.3753, 0.8718, 0.4623], ["Zr", 0.8462, 0.3331, 0.9012], ["Zr", 0.0234, 0.5834, 0.5751], ["O", 0.9835, 0.2522, 0.7649], ["O", 0.8467, 0.4719, 0.7063], ["O", 0.0031, 0.3761, 0.5762], ["O", 0.8936, 0.2539, 0.6631], ["Zr", 0.8657, 0.8776, 0.9025], ["Zr", 0.2502, 0.8957, 0.8167], ["Zr", 0.6583, 0.0786, 0.8403], ["Zr", 0.4391, 0.0242, 0.7454], ["Zr", 0.4102, 0.5803, 0.6886], ["Zr", 0.281, 0.5454, 0.8065], ["Zr", 0.8194, 0.308, 0.7351], ["O", 0.9791, 0.7412, 0.9376], ["O", 0.4134, 0.4175, 0.8301], ["O", 0.1404, 0.8396, 0.7666], ["Zr", 0.9483, 0.0997, 0.8093], ["N", 0.432, 0.7336, 0.5553], ["N", 0.9416, 0.7548, 0.8422], ["O", 0.7694, 0.1599, 0.7877], ["Zr", 0.5642, 0.4023, 0.5954], ["O", 0.2366, 0.3097, 0.4982], ["O", 0.1882, 0.6594, 0.5755], ["N", 0.9879, 0.2497, 0.858], ["O", 0.6175, 0.6384, 0.4668], ["O", 0.8741, 0.1103, 0.5731], ["Zr", 0.7473, 0.1536, 0.6356], ["Zr", 0.7541, 0.9826, 0.5295], ["Zr", 0.3017, 0.2947, 0.5587], ["O", 0.541, 0.2316, 0.8386], ["O", 0.6112, 0.1085, 0.9846], ["Zr", 0.0655, 0.6495, 0.8756], ["O", 0.7412, 0.1993, 0.8874], ["Zr", 0.5884, 0.8804, 0.6383], ["O", 0.929, 0.7282, 0.5924], ["O", 0.3817, 0.8568, 0.7605], ["O", 0.753, 0.1841, 0.4978], ["O", 0.7768, 0.4591, 0.9537], ["Zr", 0.4808, 0.0632, 0.5585], ["O", 0.3584, 0.99, 0.9576], ["O", 0.8779, 0.3634, 0.4742], ["O", 0.201, 0.7983, 0.8773], ["O", 0.748, 0.8001, 0.4976], ["O", 0.7402, 0.3173, 0.5862], ["N", 0.0954, 0.5701, 0.8072], ["O", 0.0032, 0.5435, 0.5075], ["O", 0.2945, 0.1067, 0.5641], ["Zr", 0.9529, 0.7933, 0.7743], ["N", 0.3884, 0.7174, 0.8293], ["Zr", 0.5367, 0.7688, 0.7868], ["O", 0.7288, 0.7094, 0.6671], ["Zr", 0.3285, 0.6022, 0.5332], ["O", 0.9755, 0.2681, 0.9474], ["N", 0.6052, 0.9587, 0.7828], ["Zr", 0.354, 0.2216, 0.8229], ["O", 0.3734, 0.0376, 0.8199], ["O", 0.9952, 0.9973, 0.9161], ["N", 0.7403, 0.9313, 0.9505], ["O", 0.1187, 0.0374, 0.8378], ["O", 0.2686, 0.2459, 0.8836], ["Zr", 0.6131, 0.7042, 0.541], ["Zr", 0.8768, 0.8002, 0.6503], ["O", 0.6492, 0.0545, 0.5862], ["Zr", 0.1207, 0.5929, 0.6997], ["N", 0.5671, 0.9912, 0.503], ["Zr", 0.11, 0.9744, 0.7136], ["O", 0.7023, 0.4527, 0.8725], ["O", 0.4818, 0.2892, 0.9513], ["O", 0.829, 0.9906, 0.847], ["O", 0.3796, 0.1447, 0.6857], ["N", 0.186, 0.9187, 0.6531], ["O", 0.4436, 0.4992, 0.4932], ["O", 0.5602, 0.4705, 0.6613], ["N", 0.4234, 0.9566, 0.6142], ["O", 0.9135, 0.9816, 0.4918], ["Zr", 0.0489, 0.3352, 0.6451], ["O", 0.2357, 0.065, 0.7508], ["Zr", 0.6, 0.4067, 0.8164], ["Zr", 0.3659, 0.386, 0.9137], ["O", 0.1199, 0.3986, 0.7043], ["O", 0.3632, 0.3898, 0.6988]]}, "structure_after_r2scan": {"lattice_angstrom": [[10.88, 0.0, 0.0], [0.0, 10.88, 0.0], [0.0, 0.0, 30.158]], "sites_fractional": [["Si", 0.0044, 0.0243, 0.4518], ["Si", 0.2098, 0.2315, 0.4527], ["Si", 0.9727, 0.4836, 0.4592], ["Si", 0.2763, 0.7697, 0.4453], ["Si", 0.4889, 0.9703, 0.4543], ["Si", 0.7756, 0.2599, 0.451], ["Si", 0.5162, 0.5315, 0.4487], ["Si", 0.7257, 0.7414, 0.448], ["Si", 0.1167, 0.3819, 0.409], ["Si", 0.3728, 0.1253, 0.4136], ["Si", 0.1204, 0.8791, 0.4092], ["Si", 0.3805, 0.6308, 0.4002], ["Si", 0.6257, 0.3752, 0.4108], ["Si", 0.8784, 0.13, 0.4021], ["Si", 0.6225, 0.8793, 0.4027], ["Si", 0.873, 0.6234, 0.4101], ["Si", 0.003, 0.2566, 0.3594], ["Si", 0.2503, 0.0022, 0.3633], ["Si", 0.9997, 0.7496, 0.3632], ["Si", 0.2482, 0.4991, 0.3614], ["Si", 0.4975, 0.2488, 0.3646], ["Si", 0.7513, 0.0026, 0.3597], ["Si", 0.5042, 0.7533, 0.357], ["Si", 0.7495, 0.4988, 0.3625], ["Si", 0.125, 0.125, 0.3157], ["Si", 0.375, 0.375, 0.3157], ["Si", 0.125, 0.625, 0.3157], ["Si", 0.375, 0.875, 0.3157], ["Si", 0.625, 0.125, 0.3157], ["Si", 0.875, 0.375, 0.3157], ["Si", 0.625, 0.625, 0.3157], ["Si", 0.875, 0.875, 0.3157], ["Si", 0.0, 0.0, 0.2706], ["Si", 0.25, 0.25, 0.2706], ["Si", 0.0, 0.5, 0.2706], ["Si", 0.25, 0.75, 0.2706], ["Si", 0.5, 0.0, 0.2706], ["Si", 0.75, 0.25, 0.2706], ["Si", 0.5, 0.5, 0.2706], ["Si", 0.75, 0.75, 0.2706], ["Si", 0.125, 0.375, 0.2255], ["Si", 0.375, 0.125, 0.2255], ["Si", 0.125, 0.875, 0.2255], ["Si", 0.375, 0.625, 0.2255], ["Si", 0.625, 0.375, 0.2255], ["Si", 0.875, 0.125, 0.2255], ["Si", 0.625, 0.875, 0.2255], ["Si", 0.875, 0.625, 0.2255], ["Si", 0.0, 0.25, 0.1804], ["Si", 0.25, 0.0, 0.1804], ["Si", 0.0, 0.75, 0.1804], ["Si", 0.25, 0.5, 0.1804], ["Si", 0.5, 0.25, 0.1804], ["Si", 0.75, 0.0, 0.1804], ["Si", 0.5, 0.75, 0.1804], ["Si", 0.75, 0.5, 0.1804], ["Si", 0.125, 0.125, 0.1353], ["Si", 0.375, 0.375, 0.1353], ["Si", 0.125, 0.625, 0.1353], ["Si", 0.375, 0.875, 0.1353], ["Si", 0.625, 0.125, 0.1353], ["Si", 0.875, 0.375, 0.1353], ["Si", 0.625, 0.625, 0.1353], ["Si", 0.875, 0.875, 0.1353], ["Si", 0.0048, 0.993, 0.0866], ["Si", 0.2488, 0.2538, 0.091], ["Si", 0.9979, 0.5004, 0.0911], ["Si", 0.2491, 0.7532, 0.0877], ["Si", 0.4978, 0.0008, 0.0908], ["Si", 0.7589, 0.2418, 0.0898], ["Si", 0.5018, 0.4952, 0.0898], ["Si", 0.7528, 0.749, 0.0889], ["Si", 0.1154, 0.371, 0.0466], ["Si", 0.3775, 0.134, 0.047], ["Si", 0.1344, 0.8781, 0.0356], ["Si", 0.376, 0.6227, 0.0451], ["Si", 0.6319, 0.3651, 0.0466], ["Si", 0.883, 0.1201, 0.0403], ["Si", 0.6201, 0.874, 0.0458], ["Si", 0.8862, 0.6279, 0.043], ["Si", 0.0361, 0.2211, 0.9961], ["Si", 0.2561, 0.0329, 0.9955], ["Si", 0.0272, 0.7234, 0.9912], ["Si", 0.2239, 0.5148, 0.0061], ["Si", 0.5228, 0.2301, 0.9997], ["Si", 0.731, 0.0095, 0.9999], ["Si", 0.5237, 0.719, 0.9993], ["Si", 0.7427, 0.5075, 0.0061], ["O", 0.4842, 0.2556, 0.5556], ["O", 0.2831, 0.5817, 0.7427], ["O", 0.2102, 0.2693, 0.6178], ["O", 0.2715, 0.4336, 0.9645], ["Zr", 0.5373, 0.9464, 0.9408], ["O", 0.3799, 0.4572, 0.582], ["O", 0.0353, 0.5257, 0.6407], ["O", 0.6525, 0.546, 0.5673], ["N", 0.7868, 0.9659, 0.6604], ["N", 0.6957, 0.1824, 0.7056], ["N", 0.4922, 0.7595, 0.944], ["Zr", 0.7133, 0.5896, 0.7181], ["Zr", 0.358, 0.6986, 0.895], ["O", 0.8323, 0.4276, 0.7985], ["Zr", 0.3104, 0.7834, 0.6187], ["N", 0.7856, 0.6971, 0.7684], ["Zr", 0.528, 0.2943, 0.6984], ["Zr", 0.2733, 0.0787, 0.6343], ["N", 0.2529, 0.6442, 0.6611], ["Zr", 0.6425, 0.5879, 0.9229], ["O", 0.4285, 0.2212, 0.7592], ["Zr", 0.7346, 0.0129, 0.7319], ["O", 0.4719, 0.5373, 0.9069], ["O", 0.1257, 0.1534, 0.6838], ["Zr", 0.0972, 0.1395, 0.9033], ["O", 0.2156, 0.3307, 0.7912], ["O", 0.6087, 0.5939, 0.8161], ["O", 0.5342, 0.655, 0.7342], ["O", 0.6945, 0.8307, 0.5804], ["O", 0.7362, 0.71, 0.8876], ["O", 0.6325, 0.3984, 0.7489], ["O", 0.9433, 0.5001, 0.8737], ["O", 0.1063, 0.1284, 0.4686], ["O", 0.5619, 0.9585, 0.6985], ["O", 0.2331, 0.6811, 0.4851], ["N", 0.9301, 0.9741, 0.7519], ["O", 0.571, 0.2451, 0.6363], ["Zr", 0.0175, 0.3897, 0.8136], ["Zr", 0.2421, 0.2591, 0.7252], ["O", 0.9929, 0.7457, 0.7013], ["O", 0.5551, 0.965, 0.8785], ["Zr", 0.801, 0.6079, 0.833], ["O", 0.4721, 0.7341, 0.6504], ["O", 0.2436, 0.5504, 0.8826], ["Zr", 0.8703, 0.2726, 0.5461], ["N", 0.6361, 0.6138, 0.9909], ["O", 0.1366, 0.6201, 0.9818], ["N", 0.1534, 0.136, 0.9739], ["O", 0.3769, 0.871, 0.4641], ["Zr", 0.8471, 0.3341, 0.9026], ["Zr", 0.0247, 0.5822, 0.5749], ["O", 0.9845, 0.2508, 0.7661], ["O", 0.8464, 0.4703, 0.7076], ["O", 0.0045, 0.3741, 0.5768], ["O", 0.8938, 0.2532, 0.6638], ["Zr", 0.8657, 0.8772, 0.9036], ["Zr", 0.2502, 0.8931, 0.8166], ["Zr", 0.6598, 0.0776, 0.8407], ["Zr", 0.4382, 0.0224, 0.7453], ["Zr", 0.4098, 0.5802, 0.6896], ["Zr", 0.2827, 0.5441, 0.8068], ["Zr", 0.8203, 0.3066, 0.7363], ["O", 0.9778, 0.7414, 0.9394], ["O", 0.4135, 0.4156, 0.8323], ["O", 0.1384, 0.8389, 0.7665], ["Zr", 0.9498, 0.0991, 0.8109], ["N", 0.4364, 0.7323, 0.5571], ["N", 0.9418, 0.7521, 0.8425], ["O", 0.7705, 0.1576, 0.788], ["Zr", 0.5659, 0.4037, 0.5957], ["O", 0.2401, 0.3088, 0.4981], ["O", 0.1893, 0.659, 0.5762], ["N", 0.9887, 0.2483, 0.8588], ["O", 0.6189, 0.6392, 0.4672], ["O", 0.874, 0.1111, 0.5734], ["Zr", 0.748, 0.1552, 0.6356], ["Zr", 0.7556, 0.9839, 0.5291], ["Zr", 0.302, 0.2959, 0.5592], ["O", 0.542, 0.2296, 0.8381], ["O", 0.6102, 0.1076, 0.9854], ["Zr", 0.0663, 0.6481, 0.8759], ["O", 0.7423, 0.2003, 0.8874], ["Zr", 0.5882, 0.88, 0.6387], ["O", 0.9305, 0.7266, 0.5922], ["O", 0.382, 0.8553, 0.7607], ["O", 0.7525, 0.1843, 0.4979], ["O", 0.776, 0.4584, 0.9548], ["Zr", 0.4816, 0.0639, 0.5583], ["O", 0.357, 0.9896, 0.9578], ["O", 0.8775, 0.3632, 0.4743], ["O", 0.2006, 0.7972, 0.8777], ["O", 0.7504, 0.801, 0.4976], ["O", 0.7411, 0.3188, 0.5862], ["N", 0.0981, 0.5678, 0.8089], ["O", 0.0042, 0.5414, 0.5076], ["O", 0.2957, 0.108, 0.5643], ["Zr", 0.9507, 0.794, 0.7748], ["N", 0.3865, 0.7184, 0.8295], ["Zr", 0.5371, 0.7674, 0.7877], ["O", 0.7272, 0.7113, 0.6674], ["Zr", 0.3308, 0.6029, 0.5341], ["O", 0.9762, 0.2672, 0.9481], ["N", 0.6057, 0.958, 0.7827], ["Zr", 0.3551, 0.2192, 0.8235], ["O", 0.3718, 0.0355, 0.8201], ["O", 0.9951, 0.997, 0.9168], ["N", 0.7393, 0.9332, 0.9507], ["O", 0.1173, 0.0348, 0.8381], ["O", 0.2698, 0.2418, 0.8841], ["Zr", 0.6166, 0.7043, 0.5411], ["Zr", 0.8757, 0.8001, 0.6494], ["O", 0.649, 0.0554, 0.5863], ["Zr", 0.1198, 0.5926, 0.6995], ["N", 0.569, 0.9912, 0.5029], ["Zr", 0.1087, 0.9753, 0.7137], ["O", 0.7032, 0.4535, 0.8733], ["O", 0.4798, 0.2885, 0.9522], ["O", 0.8292, 0.9881, 0.8475], ["O", 0.3805, 0.1446, 0.6858], ["N", 0.188, 0.9184, 0.6536], ["O", 0.4482, 0.5004, 0.4949], ["O", 0.5625, 0.4722, 0.6629], ["N", 0.4239, 0.9569, 0.6141], ["O", 0.9155, 0.9839, 0.4925], ["Zr", 0.0491, 0.3342, 0.6453], ["O", 0.2361, 0.0629, 0.7507], ["Zr", 0.6011, 0.4058, 0.8179], ["Zr", 0.3643, 0.3855, 0.9139], ["O", 0.1197, 0.3983, 0.7047], ["O", 0.3642, 0.389, 0.6999]]}, "definitions": "The barrier for holes is the channel's valence edge less the insulator's, and that for electrons is the insulator's conduction edge less the channel's. By our own rule, the glass's valence edge passes over one filled level for every 20 anions, which in oxides usually puts it 0.2 to 0.7 eV under the highest, and with nitrogen can put it further. Its conduction edge passes over up to as many empty levels that are spread over fewer than ten atoms.", "run_times": ["r²SCAN and HSE06 on the channel's crystal in our DFT code (8 atoms): 26 s on 16 vCPUs (Intel Xeon).", "melt, quench and vibrations of the glass with PET-MAD, 6 runs (101 atoms): 2,112 to 2,162 s each on 4 vCPUs (AMD EPYC).", "r²SCAN relaxation of the glass in our DFT code, 6 runs (101 atoms): 88 to 740 s each on 16 vCPUs (AMD EPYC).", "levels of the glass in our DFT code, once with HSE06 and twice with dielectric-dependent PBE0, 6 runs (101 atoms): 194 to 850 s each on 16 vCPUs (AMD EPYC, Intel Xeon).", "melt and quench of the insulator on the channel with PET-MAD, 10 runs (218 atoms): 672 to 1,365 s each on 16 vCPUs (AMD EPYC, Intel Xeon).", "r²SCAN relaxation of the stack in our DFT code, 10 runs (218 atoms): 125 to 388 s each on 16 vCPUs (AMD EPYC, Intel Xeon)."]}